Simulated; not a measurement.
{"formula": "BaFeGa3", "space_group": "Pm-3m", "property": "electric field gradients and quadrupole couplings", "method": {"name": "r²SCAN", "program": "dft", "known_error": "In our tests on 74 crystals, none a known magnet or with a U, 83 quadrupole couplings lay typically 10% from the measured ones, but small ones can be far off, and in four salts with nearly degenerate d orbitals Fe's Mössbauer splittings were mostly 1.6 to 3 times too large."}, "notes": ["The gradients are for atoms at rest. Vzz is the tensor's principal value of largest size. A coupling is the size of eQVzz/h, for the isotope's tabulated quadrupole moment Q (Stone, IAEA, INDC(NDS)-0833, 2021).", "The gradients are those of the magnetic state, whose order, uneven filling of the orbitals or slight distortion can give a site a gradient or an asymmetry that the structure's symmetry forbids. Where it makes a site's atoms differ, the largest is given. An NQR line leaves out the hyperfine field of that order, which would split it.", "The remaining notes are on the crystal's structure and ground state.", "r²SCAN puts the magnetic metals Cr, Fe and Co too low in energy beside many of their compounds, so one that has been made can seem unstable, most of all where that element is among its competing phases.", "r²SCAN can give a metal moments that are too large, or that the real one lacks, and can choose the wrong order."], "values": {"sites": {"Ba": {"Vzz_1e21_V_per_m2": 0.0}, "Fe": {"Vzz_1e21_V_per_m2": 0.0}, "Ga": {"Vzz_1e21_V_per_m2": -15.4, "asymmetry": 0.0, "Vzz_axis": "along ⟨100⟩ (towards a neighbouring Fe)", "isotope": "69Ga", "quadrupole_coupling_size_MHz": 63.7, "highest_NQR_line_MHz": 31.9}}}, "structure": {"cell": {"a": 4.736}, "sites": [["Ba", "1a", 0, 0, 0], ["Fe", "1b", 0.5, 0.5, 0.5], ["Ga", "3c", 0, 0.5, 0.5]], "relaxed_in": "r²SCAN", "starting_structure": "a calculated one from the Alexandria database"}, "ground_state": {"method": "r²SCAN", "program": "dft", "energy_above_hull_meV_per_atom": 126, "magnetic_order": "antiferromagnetic"}, "notes_on_the_results": {"notes": ["Among the atoms of Ga, Vzz lies along 3 different directions.", "By Löwdin's projections, Ga's p orbital along the axis of Vzz holds 0.84 electrons, and the two across it 0.58 each on average. These counts move charge from anions to cations, so they compare only between sites with like neighbours, and to about 0.03 electron. In our tests such counts followed large changes of a gradient, but not always those of about 10%."]}, "run_times": {"this_property": ["r²SCAN single point with electric field gradients, 2 runs (10 atoms, spin-polarised): 13 s (1,024 k-points) and 17 s (12×12×12 k-mesh) on 16 vCPUs (AMD EPYC).", "r²SCAN single point (10 atoms, 432 k-points, spin-polarised): 28 s on 4 vCPUs (AMD EPYC).", "Together these used 9.9 vCPU-minutes."]}}